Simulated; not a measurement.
{"formula": "La2O2(O2)", "space_group": "C2/m", "property": "elastic stiffness", "method": {"name": "r²SCAN, from the stresses under strains of about 1% with the atoms relaxed, at 0 K", "program": "dft", "known_error": "In our tests of r²SCAN on semiconductors and insulators without moments, the bulk modulus was typically 6% from the measured one (167 crystals), and the shear modulus 4%, mostly too high (57)."}, "notes": ["The constants are the independent ones, in Voigt's notation, with x along a and y in the plane of a and b.", "The first three moduli are a polycrystal's, as Hill's means of Reuss's and Voigt's bounds, and they give the sound speeds and the Debye temperature. The hydrostatic bulk modulus is a single crystal's, in the limit of zero pressure. The minimum conductivity is Cahill's estimate of what vibrations alone would carry in the same solid fully disordered, at high temperature, and isn't the crystal's.", "An elastically stable crystal can still have unstable vibrations.", "The remaining notes are on the crystal's structure and ground state.", "The gap in r²SCAN is typically 20 to 30% too narrow, by our tests."], "values": {"bulk_modulus_GPa": 128, "shear_modulus_GPa": 53.4, "young_modulus_GPa": 141, "poisson_ratio": 0.32, "elastically_stable": true, "elastic_constants_GPa": {"C11": 198, "C12": 108, "C13": 89.2, "C22": 198, "C23": 97.6, "C33": 180, "C44": 52.2, "C55": 69.9, "C66": 57.9, "C15": 2.9, "C25": 4.3, "C35": 22.3, "C46": 10.2}, "density_g_per_cm3": 6.1, "hydrostatic_bulk_modulus_GPa": 127, "bulk_modulus_bounds_GPa": [127, 130], "shear_modulus_bounds_GPa": [51.9, 54.8], "universal_anisotropy_index": 0.3, "bulk_over_shear_modulus": 2.4, "young_moduli_along_x_y_z_GPa": [129, 122, 117], "linear_compressibilities_along_x_y_z_per_TPa": [2.41, 2.1, 3.38], "longitudinal_sound_speed_km_per_s": 5.72, "transverse_sound_speed_km_per_s": 2.96, "mean_sound_speed_km_per_s": 3.31, "debye_temperature_K": 395, "minimum_lattice_thermal_conductivity_W_per_m_K": 1.0}, "structure": {"cell": {"a": 6.811, "b": 4.126, "c": 6.683, "beta": 97.82}, "sites": [["La", "4i", 0.2008, 0, 0.2312], ["O", "4i", 0.1532, 0, 0.8614], ["O", "4i", 0.4271, 0, 0.5729]], "relaxed_in": "r²SCAN", "starting_structure": "a calculated one from the Open Quantum Materials Database"}, "ground_state": {"method": "r²SCAN", "program": "dft", "energy_above_hull_meV_per_atom": 0, "magnetic_order": "none"}, "run_times": {"this_property": ["r²SCAN relaxation in a fixed cell for the elastic constants, 5 runs (6 atoms, 243 k-points): from 11 s (3 steps) to 21 s (6 steps) on 4 vCPUs (AMD EPYC), summing to 85 s.", "r²SCAN relaxation in a fixed cell for the elastic constants, 4 runs (6 atoms, 243 k-points): from 11 s (6 steps) to 31 s (5 steps) on 16 vCPUs (AMD EPYC), summing to 85 s.", "Together these used 28 vCPU-minutes."]}}